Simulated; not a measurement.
{"material": "amorphous Sn₆₆In₃₄ oxide", "family": "amorphous oxide semiconductors", "design": {"base": "Sn", "second": "In", "second_percent": 34, "third": null, "third_percent": 0, "fourth": null, "fourth_percent": 0}, "nominal_atomic_percent": {"In": 12.01, "O": 64.66, "Sn": 23.32}, "method": "One cell of this glass, which learned potentials quenched from the melt and DFT then relaxed. One cell's values scatter about the glass's. Springs kept the hot anions from pairing. So fast a quench leaves more disorder than a real glass has, and the composition may really crystallise or unmix. VASP then calculated the cells in r²SCAN+rVV10 at one k-point, without spin. A cell counts as relaxed if no force is over 0.15 eV/Å. A learned potential proposes how the ions follow a strain or a field, and directions in which it slides are pinned. That can leave one cell's modulus a fifth too high. The moduli are Voigt's averages, an upper bound. Neighbours are counted within 1.32 times the cation's usual distance to its three nearest anions, and their means are over the cations. The mean bond length averages each kind of bond's median. The formation energy is from the elements' crystals and molecules, whose runs had their own cutoff and k-meshes, with no correction. The electrons' responses are plain r²SCAN's. ε∞ is from our DFT code, by perturbation theory on a 3×3×3 mesh, with the cells as VASP had relaxed them. The ions' part of κ is VASP's, with Born charges from a finite field at one k-point. The spectrum is VASP's, of independent electrons on a 3×3×3 mesh, with the empty bands raised by HSE06's shift. Tauc's line is fitted where α is 30,000 to 200,000 per cm, and no gap is given where it ends well below the cells' lowest transitions. The index is at 633 nm, from our DFT code's ε∞, with that spectrum's dispersion.", "check_against_measurements": {"summary": "Against measurements on dense films and bulk glasses of oxides and oxynitrides, this method's mean error, and its root-mean-square error in a change, were: density 1% low and 5% (45 cases); Young's modulus 18% low and 21% (29 cases); index 1% high and 3% (34 cases); dielectric constant κ 3% low and 37% (76 cases); Tauc gap 13% low and 23% (31 cases, and 1 with no value). Over amorphous materials of all sorts, they were 1% high and 2% for 50 bond lengths, and 1% high and 13% for 53 coordination numbers. No formation energy or thermal conductivity was compared. Those cases had ε∞ from VASP's finite field at one k-point, so the index and κ with our DFT code's ε∞ haven't been compared with measurements.", "properties": {"density": {"bar": "met", "least_change_taken_as_resolved": "12%"}, "Young's modulus": {"bar": "missed, with an error in a change of 21% (23% among films), against a bar of 11% and 64% for predicting no change", "least_change_taken_as_resolved": "26%"}, "refractive index": {"bar": "missed, with an error in a change of 4.1% among films, against a bar of 3.5% and 19% for predicting no change", "least_change_taken_as_resolved": "7%"}, "dielectric constant κ": {"bar": "missed, with an error in a change of 37% (45% among films), against a bar of 15% and 90% for predicting no change", "least_change_taken_as_resolved": "57%"}, "mean bond length": {"bar": "missed, with an error in a change of 2.7% among films, against a bar of 2% and 22% for predicting no change", "least_change_taken_as_resolved": "4%"}, "mean coordination number": {"bar": "missed, with an error in a change of 13% (15% among films), against a bar of 10% and 69% for predicting no change", "least_change_taken_as_resolved": "17%"}}}, "atoms_in_the_cell": {"In": 12, "O": 64, "Sn": 23}, "density_g_per_cm3": 6.748, "youngs_modulus_gpa": 125.026, "mean_coordination": 5.971, "mean_bond_length_angstrom": 2.111, "formation_energy_ev_per_atom": -1.768, "static_dielectric_constant": 17.339, "refractive_index": 2.164, "bulk_modulus_gpa": 117.289, "shear_modulus_gpa": 47.275, "electronic_dielectric_constant": 4.413, "hse06_gap_between_levels_at_gamma_ev": 2.093, "failures": [], "structure_from_the_learned_potential": {"cubic_cell_side_angstrom": 10.818, "positions_angstrom": {"In": [[4.335, 6.72, 3.166], [9.802, 3.683, 1.795], [7.583, 5.148, 6.442], [5.7, 0.666, 6.606], [6.71, 3.272, 2.926], [1.538, 8.572, 4.448], [7.242, 6.277, 1.264], [5.279, 1.415, 0.164], [2.933, 3.411, 3.03], [0.365, 1.716, 9.983], [3.309, 2.866, 8.386], [5.236, 9.534, 8.893]], "O": [[7.809, 4.287, 1.461], [0.389, 2.2, 1.201], [9.578, 5.95, 8.087], [10.138, 1.338, 5.422], [2.898, 7.685, 0.407], [7.828, 3.563, 7.829], [6.467, 4.061, 4.759], [1.763, 8.505, 8.699], [4.886, 3.1, 1.91], [4.141, 2.309, 4.447], [6.302, 0.629, 8.747], [7.349, 5.636, 9.99], [9.728, 4.0, 10.377], [9.611, 10.329, 0.029], [7.657, 10.2, 2.429], [5.231, 5.848, 1.477], [10.133, 10.722, 2.818], [5.532, 10.739, 4.477], [3.862, 10.768, 7.917], [1.44, 6.008, 7.664], [4.996, 2.514, 7.197], [5.81, 3.448, 10.137], [8.722, 10.733, 7.575], [8.388, 7.771, 0.415], [0.224, 8.249, 0.883], [2.881, 10.06, 5.336], [7.508, 1.517, 5.677], [2.851, 3.999, 6.553], [9.242, 1.81, 9.104], [7.217, 7.116, 7.398], [3.528, 2.413, 10.421], [5.936, 9.289, 6.761], [8.896, 5.054, 4.873], [2.065, 1.538, 6.816], [0.721, 0.088, 8.742], [7.932, 7.491, 2.953], [3.794, 5.005, 4.265], [2.175, 9.801, 2.838], [9.25, 7.727, 5.988], [5.437, 5.371, 6.778], [4.413, 7.651, 8.461], [1.705, 10.573, 0.368], [10.509, 3.401, 7.038], [0.697, 9.203, 6.336], [2.565, 4.747, 1.459], [3.64, 5.067, 9.414], [1.803, 1.597, 3.662], [7.364, 9.043, 9.101], [0.993, 6.054, 10.218], [0.571, 6.685, 5.284], [7.438, 1.586, 0.163], [1.392, 3.258, 9.167], [10.436, 8.271, 3.382], [1.247, 4.079, 4.378], [10.466, 5.613, 2.328], [9.893, 8.395, 8.725], [3.219, 7.281, 5.771], [4.846, 8.655, 2.488], [8.019, 9.726, 4.906], [8.577, 2.338, 3.036], [3.898, 0.6, 1.969], [2.245, 7.012, 3.114], [4.917, 10.113, 10.804], [5.799, 7.433, 4.656]], "Sn": [[0.931, 2.56, 5.614], [8.67, 0.654, 4.082], [9.583, 6.668, 4.108], [5.11, 7.329, 6.58], [3.661, 0.418, 3.951], [3.476, 9.522, 1.204], [2.736, 6.815, 9.284], [9.276, 9.016, 1.81], [0.056, 7.48, 7.179], [8.287, 7.195, 9.261], [1.287, 6.498, 1.395], [6.486, 9.086, 3.663], [4.291, 4.33, 0.329], [2.062, 10.383, 7.234], [2.189, 5.567, 5.523], [0.127, 4.698, 8.828], [0.427, 9.336, 10.006], [7.758, 3.553, 9.936], [4.761, 3.791, 5.704], [7.982, 9.04, 6.82], [1.032, 0.536, 2.128], [8.946, 1.989, 7.057], [8.085, 0.158, 9.605]]}}, "structure_relaxed_by_dft": {"cubic_cell_side_angstrom": 10.809, "positions_angstrom": {"In": [[4.333, 6.709, 3.147], [9.792, 3.681, 1.789], [7.602, 5.149, 6.45], [5.695, 0.674, 6.597], [6.699, 3.259, 2.93], [1.533, 8.562, 4.436], [7.233, 6.268, 1.264], [5.26, 1.42, 0.184], [2.932, 3.413, 3.026], [0.386, 1.705, 9.982], [3.297, 2.837, 8.377], [5.235, 9.53, 8.889]], "O": [[7.795, 4.28, 1.466], [0.395, 2.208, 1.208], [9.553, 5.94, 8.08], [10.142, 1.33, 5.417], [2.901, 7.68, 0.403], [7.818, 3.55, 7.824], [6.475, 4.066, 4.759], [1.773, 8.512, 8.69], [4.875, 3.098, 1.91], [4.154, 2.311, 4.45], [6.302, 0.64, 8.737], [7.324, 5.637, 9.976], [9.707, 4.014, 10.374], [9.603, 10.318, 0.032], [7.664, 10.181, 2.405], [5.219, 5.847, 1.452], [10.141, 10.713, 2.823], [5.535, 10.722, 4.453], [3.852, 10.766, 7.924], [1.431, 6.005, 7.657], [4.986, 2.51, 7.19], [5.793, 3.444, 10.118], [8.723, 10.712, 7.585], [8.442, 7.726, 0.429], [0.247, 8.257, 0.881], [2.882, 10.053, 5.333], [7.512, 1.504, 5.673], [2.843, 3.993, 6.547], [9.241, 1.808, 9.109], [7.214, 7.128, 7.404], [3.505, 2.409, 10.419], [5.933, 9.294, 6.757], [8.91, 5.03, 4.875], [2.056, 1.531, 6.818], [0.709, 0.088, 8.719], [7.905, 7.467, 2.962], [3.793, 5.005, 4.263], [2.175, 9.785, 2.829], [9.23, 7.709, 5.966], [5.443, 5.379, 6.776], [4.407, 7.65, 8.451], [1.698, 10.577, 0.359], [10.496, 3.399, 7.033], [0.69, 9.187, 6.321], [2.559, 4.755, 1.457], [3.632, 5.069, 9.396], [1.807, 1.592, 3.675], [7.343, 9.038, 9.155], [0.987, 6.055, 10.207], [0.564, 6.669, 5.268], [7.424, 1.59, 0.182], [1.385, 3.255, 9.155], [10.426, 8.258, 3.371], [1.24, 4.077, 4.368], [10.455, 5.61, 2.325], [9.886, 8.384, 8.71], [3.208, 7.278, 5.782], [4.851, 8.642, 2.464], [8.019, 9.715, 4.891], [8.573, 2.33, 3.033], [3.885, 0.608, 1.966], [2.245, 7.003, 3.114], [4.904, 10.113, 10.795], [5.784, 7.437, 4.651]], "Sn": [[0.933, 2.566, 5.616], [8.677, 0.651, 4.078], [9.567, 6.652, 4.092], [5.105, 7.332, 6.573], [3.665, 0.424, 3.951], [3.47, 9.512, 1.2], [2.732, 6.817, 9.272], [9.289, 9.014, 1.803], [0.042, 7.462, 7.156], [8.276, 7.198, 9.262], [1.282, 6.494, 1.394], [6.488, 9.073, 3.639], [4.278, 4.326, 0.317], [2.059, 10.364, 7.23], [2.186, 5.563, 5.517], [0.121, 4.697, 8.826], [0.426, 9.329, 9.988], [7.74, 3.553, 9.931], [4.767, 3.799, 5.706], [7.978, 9.037, 6.802], [1.043, 0.544, 2.129], [8.944, 1.977, 7.058], [8.072, 0.165, 9.616]]}}, "run_times": ["r²SCAN response to a field in our DFT code, 4 runs (99 to 102 atoms): 31 to 45 s each on one H100."]}